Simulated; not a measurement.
{"material": "Si₀.₉₆₈₇₅Sn₀.₀₃₁₂₅/Si₀.₇₅Ge₀.₂₅ on Si₀.₇₅Ge₀.₂₅(110)", "family": "junctions of silicon, germanium and tin", "design": {"substrate": "Si0.75Ge0.25", "face": "110", "first": "Si0.96875Sn0.03125", "second": "Si0.75Ge0.25"}, "junction": "Si₀.₉₆₈₇₅Sn₀.₀₃₁₂₅/Si₀.₇₅Ge₀.₂₅ on Si₀.₇₅Ge₀.₂₅(110)", "substrate": "Si0.75Ge0.25", "face": "110", "method": "VASP. Each layer is strained to the substrate's lattice and relaxed in r²SCAN+rVV10. Its band edges are HSE06's, plus the shift that spin–orbit coupling gives the valence edge in r²SCAN. A superlattice of the two, relaxed in r²SCAN, lines them up. An alloy's conduction edge is the centre of its lowest unfolded valley. Its valence edge comes from the centre of its cell's three top levels, split again by the standard three-band formula, with its parents' calculated splitting under this strain and the cell's own strength of spin–orbit coupling.", "check_against_measurements": {"summary": "Against 19 measured junctions on (001), the barrier for holes missed by 0.10 eV on average, which passed narrowly. Most were measured by only one laboratory each, 17 have pure silicon as one side, and only three differ in tin, by up to 10%. The four barriers for electrons all join silicon to alloys with at most 35% germanium, so those in germanium-rich or tin alloys are unchecked, as are junctions of germanium with its tin alloys, the (110) face and the gaps.", "properties": {"barrier for holes": {"bar": "met", "least_change_taken_as_resolved": "0.2 eV"}, "barrier for electrons": {"bar": "missed, with only four measured junctions against the six needed, though those were 0.05 eV off on average", "least_change_taken_as_resolved": "0.2 eV"}}}, "limits": "The atoms are at rest and the interfaces abrupt. Each layer is taken as coherent and uniform, whether or not it could be grown so. This method's gaps are mostly too small, by up to about 0.3 eV in cubic III–V compounds, 0.5 in cubic II–VI ones and 0.9 in ZnO, so it can close a narrow gap that is really open. Against the centre of the top levels in cells of 256 atoms, in r²SCAN without spin–orbit coupling, an alloy's valence edge was mostly within 0.04 eV, but up to 0.12 too low in alloys of very unlike anions, whose highest, partly localised level lay up to 0.18 above it. The small cell also mixes the valleys, so the conduction edge can lie 0.3 eV above the cell's lowest level, and is then uncertain by about 0.1.", "definition": "A barrier is the step in energy that a carrier meets in passing from the first layer into the second, as the mean of the superlattice's two interfaces. For electrons it is the second layer's conduction edge less the first's, and for holes the first layer's valence edge less the second's.", "barriers_eV": {"HSE06": {"electrons": 0.097, "holes": -0.074}, "HSE06 with spin–orbit coupling": {"electrons": 0.097, "holes": -0.092}}, "alignment_as_calculated": "of type II, with electrons in the first layer and holes in the second, whose edges lie 0.94 eV apart, though its smaller barrier is near enough to zero for the method's error to change the type", "first_layer": {"material": "Si0.96875Sn0.03125", "cell": "one special quasirandom structure of 32 atoms", "unstrained_a_by_Vegards_law_A": 5.466, "mean_strain_in_plane_percent": 0.37, "strain_along_growth_axis_percent": -0.22, "mean_tensile_stress_in_plane_GPa": 0.8, "mean_bond_lengths_A": {"Si–Si": 2.362, "Si–Sn": 2.522}, "band_gap_eV": {"HSE06": 1.051, "HSE06 with spin–orbit coupling": 1.03}, "HSE06_valleys_above_conduction_edge_eV": {"Δ": [0.0, 0.0, 0.01], "X": [0.11, 0.11, 0.09], "L": [0.94, 0.94, 1.01, 1.01], "Γ": [2.03]}, "splitting_of_top_two_valence_bands_from_its_parents_under_this_strain_eV": 0.035, "small_cells_own_highest_level_above_the_valence_edge_eV": 0.017, "structure_before_relaxing": {"cell_A": [[7.758, 0.0, 0.0], [0.0, 10.972, 0.0], [0.0, 0.0, 7.713]], "symbols": ["Si", "Si", "Si", "Si", "Si", "Si", "Si", "Si", "Si", "Si", "Si", "Si", "Si", "Si", "Si", "Si", "Si", "Si", "Si", "Si", "Si", "Si", "Si", "Si", "Si", "Si", "Si", "Si", "Si", "Sn", "Si", "Si"], "positions_A": [[0.0, 0.0, 0.964], [0.0, 1.372, 2.892], [1.94, 2.743, 2.892], [1.94, 4.114, 0.964], [0.0, 0.0, 4.821], [0.0, 1.372, 6.749], [1.94, 2.743, 6.749], [1.94, 4.114, 4.821], [0.0, 5.486, 0.964], [0.0, 6.858, 2.892], [1.94, 8.229, 2.892], [1.94, 9.6, 0.964], [0.0, 5.486, 4.821], [0.0, 6.858, 6.749], [1.94, 8.229, 6.749], [1.94, 9.6, 4.821], [3.879, 0.0, 0.964], [3.879, 1.372, 2.892], [5.819, 2.743, 2.892], [5.819, 4.114, 0.964], [3.879, 0.0, 4.821], [3.879, 1.372, 6.749], [5.819, 2.743, 6.749], [5.819, 4.114, 4.821], [3.879, 5.486, 0.964], [3.879, 6.858, 2.892], [5.819, 8.229, 2.892], [5.819, 9.6, 0.964], [3.879, 5.486, 4.821], [3.879, 6.858, 6.749], [5.819, 8.229, 6.749], [5.819, 9.6, 4.821]]}, "structure_after_relaxing": {"cell_A": [[7.758, 0.0, 0.0], [0.0, 10.972, 0.0], [0.0, 0.0, 7.713]], "symbols": ["Si", "Si", "Si", "Si", "Si", "Si", "Si", "Si", "Si", "Si", "Si", "Si", "Si", "Si", "Si", "Si", "Si", "Si", "Si", "Si", "Si", "Si", "Si", "Si", "Si", "Si", "Si", "Si", "Si", "Sn", "Si", "Si"], "positions_A": [[0.0, 0.026, 0.984], [0.0, 1.374, 2.892], [1.92, 2.714, 2.892], [1.92, 4.088, 0.983], [0.0, 0.026, 4.801], [-0.0, 1.375, 6.749], [1.94, 2.74, 6.749], [1.92, 4.088, 4.802], [-0.0, 5.487, 0.966], [-0.0, 6.86, 2.892], [1.938, 8.223, 2.892], [1.921, 9.631, 0.984], [-0.0, 5.487, 4.818], [-0.0, 6.866, 6.749], [1.825, 8.327, 6.749], [1.921, 9.631, 4.801], [3.879, -0.001, 0.964], [3.879, 1.371, 2.892], [5.838, 2.714, 2.892], [5.838, 4.088, 0.983], [3.879, -0.001, 4.821], [3.879, 1.373, 6.749], [5.819, 2.74, 6.749], [5.838, 4.088, 4.802], [3.879, 5.384, 1.077], [3.879, 6.851, 2.892], [5.821, 8.223, 2.892], [5.838, 9.631, 0.984], [3.879, 5.384, 4.707], [3.879, 6.862, 6.749], [5.934, 8.327, 6.749], [5.838, 9.631, 4.801]]}}, "second_layer": {"material": "Si0.75Ge0.25", "cell": "one special quasirandom structure of 32 atoms", "unstrained_a_by_Vegards_law_A": 5.486, "mean_strain_in_plane_percent": 0.0, "strain_along_growth_axis_percent": -0.17, "mean_tensile_stress_in_plane_GPa": 0.2, "mean_bond_lengths_A": {"Ge–Ge": 2.43, "Si–Ge": 2.39, "Si–Si": 2.358}, "band_gap_eV": {"HSE06": 1.074, "HSE06 with spin–orbit coupling": 1.035}, "HSE06_valleys_above_conduction_edge_eV": {"Δ": [0.01, 0.01, 0.0], "X": [0.1, 0.13, 0.08], "L": [0.75, 0.77, 0.78, 0.79], "Γ": [2.07]}, "splitting_of_top_two_valence_bands_from_its_parents_under_this_strain_eV": 0.0, "small_cells_own_highest_level_above_the_valence_edge_eV": 0.007, "structure_before_relaxing": {"cell_A": [[7.758, 0.0, 0.0], [0.0, 10.972, 0.0], [0.0, 0.0, 7.758]], "symbols": ["Si", "Si", "Si", "Ge", "Si", "Si", "Si", "Si", "Ge", "Si", "Si", "Si", "Ge", "Si", "Si", "Si", "Si", "Si", "Si", "Si", "Si", "Ge", "Ge", "Si", "Ge", "Si", "Ge", "Si", "Si", "Ge", "Si", "Si"], "positions_A": [[0.0, 0.0, 0.97], [0.0, 1.372, 2.909], [1.94, 2.743, 2.909], [1.94, 4.114, 0.97], [0.0, 0.0, 4.849], [0.0, 1.372, 6.789], [1.94, 2.743, 6.789], [1.94, 4.114, 4.849], [0.0, 5.486, 0.97], [0.0, 6.858, 2.909], [1.94, 8.229, 2.909], [1.94, 9.6, 0.97], [0.0, 5.486, 4.849], [0.0, 6.858, 6.789], [1.94, 8.229, 6.789], [1.94, 9.6, 4.849], [3.879, 0.0, 0.97], [3.879, 1.372, 2.909], [5.819, 2.743, 2.909], [5.819, 4.114, 0.97], [3.879, 0.0, 4.849], [3.879, 1.372, 6.789], [5.819, 2.743, 6.789], [5.819, 4.114, 4.849], [3.879, 5.486, 0.97], [3.879, 6.858, 2.909], [5.819, 8.229, 2.909], [5.819, 9.6, 0.97], [3.879, 5.486, 4.849], [3.879, 6.858, 6.789], [5.819, 8.229, 6.789], [5.819, 9.6, 4.849]]}, "structure_after_relaxing": {"cell_A": [[7.758, 0.0, 0.0], [0.0, 10.972, 0.0], [0.0, 0.0, 7.745]], "symbols": ["Si", "Si", "Si", "Ge", "Si", "Si", "Si", "Si", "Ge", "Si", "Si", "Si", "Ge", "Si", "Si", "Si", "Si", "Si", "Si", "Si", "Si", "Ge", "Ge", "Si", "Ge", "Si", "Ge", "Si", "Si", "Ge", "Si", "Si"], "positions_A": [[0.008, 0.005, 0.972], [-0.003, 1.362, 2.912], [1.939, 2.7, 2.932], [1.931, 4.067, 0.971], [0.004, -0.0, 4.837], [0.023, 1.349, 6.769], [1.919, 2.726, 6.748], [1.955, 4.09, 4.836], [-0.018, 5.514, 0.972], [0.024, 6.888, 2.909], [1.939, 8.237, 2.909], [1.937, 9.601, 0.978], [0.006, 5.492, 4.837], [-0.003, 6.904, 6.773], [1.92, 8.263, 6.774], [1.933, 9.606, 4.831], [3.873, -0.021, 0.992], [3.883, 1.355, 2.908], [5.82, 2.723, 2.909], [5.826, 4.097, 0.999], [3.877, -0.026, 4.817], [3.854, 1.341, 6.773], [5.84, 2.75, 6.773], [5.802, 4.117, 4.809], [3.896, 5.484, 0.994], [3.855, 6.866, 2.932], [5.819, 8.243, 2.913], [5.823, 9.627, 0.952], [3.872, 5.464, 4.817], [3.882, 6.883, 6.748], [5.839, 8.27, 6.771], [5.826, 9.631, 4.858]]}}, "superlattice_before_relaxing": {"cell_A": [[7.758, 0.0, 0.0], [0.0, 10.972, 0.0], [0.0, 0.0, 30.917]], "symbols": ["Si", "Si", "Si", "Si", "Si", "Si", "Si", "Si", "Si", "Si", "Si", "Si", "Si", "Si", "Si", "Si", "Si", "Si", "Si", "Si", "Si", "Si", "Si", "Si", "Si", "Si", "Si", "Si", "Si", "Sn", "Si", "Si", "Si", "Si", "Si", "Si", "Si", "Si", "Si", "Si", "Si", "Si", "Si", "Si", "Si", "Si", "Si", "Si", "Si", "Si", "Si", "Si", "Si", "Si", "Si", "Si", "Si", "Si", "Si", "Si", "Si", "Sn", "Si", "Si", "Si", "Si", "Si", "Ge", "Si", "Si", "Si", "Si", "Ge", "Si", "Si", "Si", "Ge", "Si", "Si", "Si", "Si", "Si", "Si", "Si", "Si", "Ge", "Ge", "Si", "Ge", "Si", "Ge", "Si", "Si", "Ge", "Si", "Si", "Si", "Si", "Si", "Ge", "Si", "Si", "Si", "Si", "Ge", "Si", "Si", "Si", "Ge", "Si", "Si", "Si", "Si", "Si", "Si", "Si", "Si", "Ge", "Ge", "Si", "Ge", "Si", "Ge", "Si", "Si", "Ge", "Si", "Si"], "positions_A": [[0.0, 0.026, 0.984], [0.0, 1.374, 2.892], [1.92, 2.714, 2.892], [1.92, 4.088, 0.983], [0.0, 0.026, 4.801], [0.0, 1.375, 6.749], [1.94, 2.74, 6.749], [1.92, 4.088, 4.802], [0.0, 5.487, 0.966], [0.0, 6.86, 2.892], [1.938, 8.223, 2.892], [1.921, 9.631, 0.984], [0.0, 5.487, 4.818], [0.0, 6.866, 6.749], [1.825, 8.327, 6.749], [1.921, 9.631, 4.801], [3.879, 10.971, 0.964], [3.879, 1.371, 2.892], [5.838, 2.714, 2.892], [5.838, 4.088, 0.983], [3.879, 10.971, 4.821], [3.879, 1.373, 6.749], [5.819, 2.74, 6.749], [5.838, 4.088, 4.802], [3.879, 5.384, 1.077], [3.879, 6.851, 2.892], [5.821, 8.223, 2.892], [5.838, 9.631, 0.984], [3.879, 5.384, 4.707], [3.879, 6.862, 6.749], [5.934, 8.327, 6.749], [5.838, 9.631, 4.801], [0.0, 0.026, 8.697], [0.0, 1.374, 10.605], [1.92, 2.714, 10.605], [1.92, 4.088, 8.696], [0.0, 0.026, 12.514], [0.0, 1.375, 14.462], [1.94, 2.74, 14.462], [1.92, 4.088, 12.515], [0.0, 5.487, 8.68], [0.0, 6.86, 10.605], [1.938, 8.223, 10.605], [1.921, 9.631, 8.697], [0.0, 5.487, 12.531], [0.0, 6.866, 14.462], [1.825, 8.327, 14.462], [1.921, 9.631, 12.514], [3.879, 10.971, 8.677], [3.879, 1.371, 10.605], [5.838, 2.714, 10.605], [5.838, 4.088, 8.696], [3.879, 10.971, 12.534], [3.879, 1.373, 14.462], [5.819, 2.74, 14.462], [5.838, 4.088, 12.515], [3.879, 5.384, 8.79], [3.879, 6.851, 10.605], [5.821, 8.223, 10.605], [5.838, 9.631, 8.697], [3.879, 5.384, 12.421], [3.879, 6.862, 14.462], [5.934, 8.327, 14.462], [5.838, 9.631, 12.514], [0.008, 0.005, 16.398], [7.756, 1.362, 18.338], [1.939, 2.7, 18.358], [1.931, 4.067, 16.397], [0.004, 10.972, 20.263], [0.023, 1.349, 22.195], [1.919, 2.726, 22.174], [1.955, 4.09, 20.262], [7.74, 5.514, 16.398], [0.024, 6.888, 18.335], [1.939, 8.237, 18.335], [1.937, 9.601, 16.405], [0.006, 5.492, 20.263], [7.755, 6.904, 22.199], [1.92, 8.263, 22.2], [1.933, 9.606, 20.257], [3.873, 10.951, 16.418], [3.883, 1.355, 18.334], [5.82, 2.723, 18.335], [5.826, 4.097, 16.425], [3.877, 10.946, 20.243], [3.854, 1.341, 22.2], [5.84, 2.75, 22.199], [5.802, 4.117, 20.235], [3.896, 5.484, 16.42], [3.855, 6.866, 18.359], [5.819, 8.243, 18.339], [5.823, 9.627, 16.379], [3.872, 5.464, 20.243], [3.882, 6.883, 22.174], [5.839, 8.27, 22.197], [5.826, 9.631, 20.284], [0.008, 0.005, 24.143], [7.756, 1.362, 26.083], [1.939, 2.7, 26.104], [1.931, 4.067, 24.142], [0.004, 10.972, 28.008], [0.023, 1.349, 29.94], [1.919, 2.726, 29.919], [1.955, 4.09, 28.007], [7.74, 5.514, 24.144], [0.024, 6.888, 26.08], [1.939, 8.237, 26.08], [1.937, 9.601, 24.15], [0.006, 5.492, 28.008], [7.755, 6.904, 29.944], [1.92, 8.263, 29.946], [1.933, 9.606, 28.003], [3.873, 10.951, 24.163], [3.883, 1.355, 26.079], [5.82, 2.723, 26.08], [5.826, 4.097, 24.171], [3.877, 10.946, 27.989], [3.854, 1.341, 29.945], [5.84, 2.75, 29.944], [5.802, 4.117, 27.98], [3.896, 5.484, 24.165], [3.855, 6.866, 26.104], [5.819, 8.243, 26.084], [5.823, 9.627, 24.124], [3.872, 5.464, 27.988], [3.882, 6.883, 29.92], [5.839, 8.27, 29.942], [5.826, 9.631, 28.03]]}, "superlattice_after_relaxing": {"cell_A": [[7.758, 0.0, 0.0], [0.0, 10.972, 0.0], [0.0, 0.0, 30.917]], "symbols": ["Si", "Si", "Si", "Si", "Si", "Si", "Si", "Si", "Si", "Si", "Si", "Si", "Si", "Si", "Si", "Si", "Si", "Si", "Si", "Si", "Si", "Si", "Si", "Si", "Si", "Si", "Si", "Si", "Si", "Sn", "Si", "Si", "Si", "Si", "Si", "Si", "Si", "Si", "Si", "Si", "Si", "Si", "Si", "Si", "Si", "Si", "Si", "Si", "Si", "Si", "Si", "Si", "Si", "Si", "Si", "Si", "Si", "Si", "Si", "Si", "Si", "Sn", "Si", "Si", "Si", "Si", "Si", "Ge", "Si", "Si", "Si", "Si", "Ge", "Si", "Si", "Si", "Ge", "Si", "Si", "Si", "Si", "Si", "Si", "Si", "Si", "Ge", "Ge", "Si", "Ge", "Si", "Ge", "Si", "Si", "Ge", "Si", "Si", "Si", "Si", "Si", "Ge", "Si", "Si", "Si", "Si", "Ge", "Si", "Si", "Si", "Ge", "Si", "Si", "Si", "Si", "Si", "Si", "Si", "Si", "Ge", "Ge", "Si", "Ge", "Si", "Ge", "Si", "Si", "Ge", "Si", "Si"], "positions_A": [[0.004, -0.021, 0.953], [0.0, 1.376, 2.844], [1.927, 2.725, 2.866], [1.934, 4.129, 0.969], [-0.001, 0.048, 4.777], [-0.0, 1.382, 6.736], [1.941, 2.743, 6.737], [1.918, 4.084, 4.787], [0.003, 5.503, 0.987], [0.001, 6.864, 2.91], [1.936, 8.223, 2.905], [1.937, 9.586, 0.977], [-0.0, 5.483, 4.819], [0.0, 6.871, 6.739], [1.823, 8.335, 6.737], [1.918, 9.648, 4.796], [3.876, 10.935, 1.007], [3.879, 1.376, 2.895], [5.831, 2.726, 2.871], [5.823, 4.148, 0.992], [3.88, 10.982, 4.823], [3.879, 1.378, 6.748], [5.817, 2.743, 6.745], [5.84, 4.083, 4.794], [3.875, 5.48, 0.962], [3.878, 6.861, 2.855], [5.822, 8.224, 2.902], [5.822, 9.593, 0.978], [3.88, 5.375, 4.663], [3.879, 6.866, 6.708], [5.936, 8.334, 6.735], [5.841, 9.646, 4.794], [0.0, 0.03, 8.685], [0.001, 1.385, 10.593], [1.922, 2.726, 10.588], [1.921, 4.097, 8.677], [-0.002, 0.025, 12.496], [-0.003, 1.365, 14.45], [1.94, 2.709, 14.411], [1.92, 4.098, 12.499], [0.0, 5.492, 8.665], [0.001, 6.862, 10.586], [1.937, 8.225, 10.596], [1.921, 9.633, 8.689], [-0.001, 5.495, 12.511], [-0.004, 6.895, 14.419], [1.822, 8.345, 14.458], [1.921, 9.635, 12.501], [3.879, 10.975, 8.671], [3.879, 1.381, 10.593], [5.837, 2.724, 10.597], [5.837, 4.097, 8.686], [3.881, 10.97, 12.51], [3.882, 1.365, 14.435], [5.819, 2.732, 14.449], [5.838, 4.096, 12.511], [3.879, 5.394, 8.765], [3.878, 6.852, 10.591], [5.821, 8.222, 10.587], [5.837, 9.634, 8.685], [3.88, 5.394, 12.42], [3.883, 6.888, 14.459], [5.936, 8.355, 14.442], [5.837, 9.635, 12.484], [0.005, 0.053, 16.429], [7.756, 1.359, 18.386], [1.934, 2.687, 18.385], [1.916, 4.026, 16.41], [0.005, 10.95, 20.285], [0.024, 1.34, 22.207], [1.917, 2.723, 22.184], [1.958, 4.094, 20.275], [7.735, 5.499, 16.376], [0.023, 6.884, 18.316], [1.941, 8.239, 18.323], [1.92, 9.646, 16.413], [0.007, 5.497, 20.26], [7.756, 6.9, 22.208], [1.921, 8.257, 22.213], [1.935, 9.588, 20.263], [3.875, 10.986, 16.376], [3.884, 1.349, 18.331], [5.828, 2.709, 18.354], [5.841, 4.037, 16.417], [3.876, 10.935, 20.24], [3.853, 1.335, 22.199], [5.842, 2.747, 22.201], [5.8, 4.123, 20.24], [3.902, 5.391, 16.539], [3.856, 6.86, 18.397], [5.817, 8.246, 18.328], [5.84, 9.667, 16.384], [3.872, 5.473, 20.283], [3.883, 6.879, 22.21], [5.839, 8.264, 22.212], [5.825, 9.617, 20.292], [0.008, 0.002, 24.156], [7.755, 1.35, 26.096], [1.938, 2.686, 26.122], [1.931, 4.057, 24.161], [0.006, 10.972, 28.026], [0.027, 1.357, 29.953], [1.918, 2.757, 29.969], [1.956, 4.078, 28.022], [7.739, 5.51, 24.159], [0.023, 6.887, 26.1], [1.939, 8.238, 26.091], [1.936, 9.598, 24.159], [0.007, 5.483, 28.027], [7.759, 6.877, 29.985], [1.921, 8.244, 29.952], [1.932, 9.599, 28.018], [3.873, 10.947, 24.17], [3.883, 1.343, 26.093], [5.821, 2.711, 26.088], [5.827, 4.087, 24.181], [3.874, 10.946, 28.013], [3.849, 1.348, 29.972], [5.84, 2.757, 29.957], [5.801, 4.108, 27.983], [3.898, 5.476, 24.191], [3.855, 6.866, 26.121], [5.819, 8.247, 26.104], [5.824, 9.624, 24.136], [3.87, 5.454, 27.99], [3.879, 6.853, 29.929], [5.837, 8.243, 29.963], [5.827, 9.628, 28.061]]}, "run_times": ["r²SCAN+rVV10 relaxation of a strained layer in VASP, 2 runs (32 atoms): 974 to 1,126 s each on 16 vCPUs (AMD EPYC).", "r²SCAN and HSE06 levels of a strained layer in VASP, 2 runs (32 atoms): 539 to 722 s each on 16 vCPUs (AMD EPYC).", "r²SCAN levels of a strained layer, without and with spin–orbit coupling, in VASP, 2 runs (32 atoms): 291 to 534 s each on 16 vCPUs (AMD EPYC, Intel Xeon).", "r²SCAN relaxation of the superlattice in VASP (128 atoms): 1,263 s on 60 vCPUs (AMD EPYC)."]}